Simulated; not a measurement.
{"formula": "MnV5(PO4)6", "space_group": "P1", "property": "orbital make-up of the electronic states", "method": {"name": "r²SCAN+U (U = 1.7 eV on Mn and 1 eV on V), with Löwdin's projections of the states", "program": "our DFT code", "known_error": "In our tests on eleven compounds of Cr to Ni, VASP's U, which acts on other orbitals than our DFT code's, gave the d states 1 to 9 points more of the valence edge, in one made the lowest empty state another band's, and moved the d states' centre up by up to 0.4 eV and the anion's p down by up to 0.6 in the five where those were compared, while another choice of orbitals often changes a share by 10 to 60% of itself."}, "notes": ["Our DFT code projects the states on free atoms' orbitals, made orthogonal by Löwdin's method, and our own script averages over energy, so counts and shares are approximate.", "A shell's centre is the mean energy of the middle 80% of its filled states, over all its element's atoms, and its marks are the means around their 10% and 90% points. Its count includes its share of the bonds, so a formally empty shell has one too.", "What a shell has below the lowest energy that is counted, as in the 2s bands of N, O and F, is left out, so its count can be short.", "Energies are from the valence-band top, and states are counted down to −12 eV. A shell may have gaps between its marks, so its centre is a mean and needn't be a level. Weight in a distant band can pull a mark far out, and the centre too.", "The U lowers the filled states of the shell that it acts on and raises the empty ones, so these figures depend on its size.", "The shares of the highest filled and the lowest empty state are means over any states that are degenerate with them. Those within 0.3 eV can differ, since a flatter band nearby can outweigh that state.", "The rest of the states lies in shells that aren't named, such as most elements' outer s, or in no orbital, as between the atoms. Most metals' empty p shells aren't projected on, so their neighbours' counts and shares take in part of that weight.", "The remaining notes are on the crystal's structure and ground state.", "In our tests on oxides, the gap in r²SCAN with a U missed measured ones by 0.5 eV on average, and was about as often too wide as too narrow.", "r²SCAN+U can choose the wrong magnetic order, or give one to a crystal that really has none.", "With a U, an order of the d orbitals can distort a crystal far more than it really does."], "caution": "The crystal's structure or ground state is in some doubt; see the notes after the results.", "structure": {"cell": {"a": 8.341, "b": 8.349, "c": 8.448, "alpha": 61.4, "beta": 61.53, "gamma": 61.85}, "sites": [["Mn", "1a", 0, 0, 0], ["V", "1a", 0.208, 0.207, 0.2075], ["V", "1a", 0.3523, 0.3547, 0.3525], ["V", "1a", 0.4996, 0.4989, 0.4961], ["V", "1a", 0.7095, 0.7117, 0.7105], ["V", "1a", 0.8539, 0.8537, 0.8515], ["P", "1a", 0.103, 0.4026, 0.8012], ["P", "1a", 0.3086, 0.8978, 0.5976], ["P", "1a", 0.4033, 0.803, 0.1017], ["P", "1a", 0.5991, 0.3077, 0.8949], ["P", "1a", 0.8006, 0.1027, 0.4004], ["P", "1a", 0.8996, 0.6, 0.3063], ["O", "1a", 0.0347, 0.2568, 0.8194], ["O", "1a", 0.1015, 0.441, 0.287], ["O", "1a", 0.109, 0.8971, 0.7487], ["O", "1a", 0.1692, 0.3503, 0.9639], ["O", "1a", 0.2581, 0.823, 0.0333], ["O", "1a", 0.2638, 0.4307, 0.6013], ["O", "1a", 0.2891, 0.1008, 0.4416], ["O", "1a", 0.3496, 0.9657, 0.1708], ["O", "1a", 0.3678, 0.7433, 0.5137], ["O", "1a", 0.4283, 0.6021, 0.2623], ["O", "1a", 0.4419, 0.2872, 0.0953], ["O", "1a", 0.4614, 0.8603, 0.6697], ["O", "1a", 0.5174, 0.3661, 0.7398], ["O", "1a", 0.6001, 0.2626, 0.4282], ["O", "1a", 0.6064, 0.7957, 0.9477], ["O", "1a", 0.6692, 0.4628, 0.86], ["O", "1a", 0.7428, 0.5152, 0.3633], ["O", "1a", 0.7505, 0.108, 0.8978], ["O", "1a", 0.7926, 0.9458, 0.6007], ["O", "1a", 0.8214, 0.0371, 0.2542], ["O", "1a", 0.8614, 0.6664, 0.461], ["O", "1a", 0.9013, 0.7508, 0.1087], ["O", "1a", 0.9475, 0.6058, 0.7909], ["O", "1a", 0.9646, 0.1717, 0.35]], "relaxed_in": "r²SCAN+U (U = 1.7 eV on Mn and 1 eV on V)", "starting_structure": "a calculated one from the Alexandria database"}, "values": {"filled_shells": {"Mn 3d": {"electrons_per_atom": 5.1, "centre_eV": -1.97, "lower_mark_eV": -5.3, "upper_mark_eV": -0.1}, "V 3d": {"electrons_per_atom": 3.0, "centre_eV": -2.92, "lower_mark_eV": -7.8, "upper_mark_eV": -0.3}, "P 3p": {"electrons_per_atom": 1.0, "centre_eV": -6.85, "lower_mark_eV": -8.1, "upper_mark_eV": -3.8}, "O 2p": {"electrons_per_atom": 5.0, "centre_eV": -4.66, "lower_mark_eV": -8.2, "upper_mark_eV": -2.2}}, "shares_within_0.3_eV_of_the_valence_band_top_percent": {"V 3d": 42, "Mn 3d": 29, "O 2p": 24, "P 3p": 1, "the rest": 3}, "shares_within_0.3_eV_of_the_conduction_band_bottom_percent": {"V 3d": 76, "O 2p": 20, "Mn 3d": 1, "P 3p": 1, "the rest": 2}, "shares_of_the_highest_filled_state_percent": {"V 3d": 51, "Mn 3d": 23, "O 2p": 23, "P 3p": 1, "the rest": 2}, "shares_of_the_lowest_empty_state_percent": {"V 3d": 78, "O 2p": 18, "P 3p": 1, "Mn 3d": 1, "the rest": 2}, "other_spins_edge_below_the_valence_band_top_eV": 0.2, "other_spins_edge_above_the_conduction_band_bottom_eV": 1.31, "top_and_bottom_have_opposite_spins": false}, "ground_state": {"method": "r²SCAN+U", "program": "our DFT code", "energy_above_hull_meV_per_atom": 65, "magnetic_order": "ferrimagnetic", "kind_of_order_is_decided_in_this_method": false}, "notes_on_the_results": {"notes": ["The remaining notes are on the crystal's structure and ground state.", "The crystal's relaxation began in space group R3 with 36 atoms in the primitive cell, and didn't keep that symmetry.", "The magnetic order is undecided, since the lowest states are too close to rank with confidence.", "The electrons with a U may settle in several states, and this is the lowest that a search found in this cell."]}, "run_times": {"this_property": ["Our DFT code, r²SCAN+U single point with density of states (36 atoms, 100 k-points, 8×8×8 k-mesh for the density of states, spin-polarised): 13 min on 16 vCPUs (AMD EPYC)."]}}